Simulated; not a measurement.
{"formula": "Na2LiAg3Cl6", "space_group": "C2/m", "property": "effective masses", "method": {"name": "r²SCAN without spin–orbit coupling or phonons, as the bare bands' conductivity masses, averaged over each edge's carriers at 300 K", "program": "The DFT code and BoltzTraP2 26.3.1", "known_error": "In our tests against HSE06 with spin–orbit coupling, r²SCAN's mean masses were 8% off for the electrons of 12 semiconductors and 13% off for the holes of nine, which were mostly too light."}, "notes": ["A carrier's mass is the harmonic mean over directions.", "The distance to the next band is the least at one k-point, among the states within 0.1 eV of the edge.", "Coordinates of k are in the reciprocal axes of the conventional cell.", "The remaining notes are on the crystal's structure and ground state.", "r²SCAN puts Cu's and Ag's filled d levels too high, so such a compound's gap is typically 1 to 2 eV too narrow, and can close."], "structure": {"cell": {"a": 6.771, "b": 11.741, "c": 6.709, "beta": 109.63}, "sites": [["Na", "4g", 0, 0.3335, 0], ["Li", "2a", 0, 0, 0], ["Ag", "2d", 0, 0.5, 0.5], ["Ag", "4h", 0, 0.1686, 0.5], ["Cl", "4i", 0.237, 0, 0.7627], ["Cl", "8j", 0.2426, 0.1603, 0.2465]], "relaxed_in": "r²SCAN", "starting_structure": "a calculated one from the Alexandria database"}, "values": {"electron_mass_mₑ": 0.39, "electron_masses_by_direction_mₑ": {"at 9° from the normal to the ab plane": 0.38, "along b": 0.39, "at 9° from a": 0.4}, "electron_density_of_states_mass_mₑ": 0.38, "effective_density_of_conduction_states_at_300_K_per_cm3": 6e+18, "conduction_bottom_at": "Γ", "distance_to_the_next_conduction_band_eV": 2.22, "hole_mass_mₑ": 2.7, "hole_masses_by_direction_mₑ": {"at 11° from the normal to the ab plane": 1.7, "at 11° from a": 3.5, "along b": 4.1}, "hole_density_of_states_mass_mₑ": 7.9, "effective_density_of_valence_states_at_300_K_per_cm3": 5.5e+20, "valence_top_at": "zone-boundary point k = (0, 1, 0)", "distance_to_the_next_valence_band_eV": 0.0}, "ground_state": {"method": "r²SCAN", "program": "dft", "energy_above_hull_meV_per_atom": 17, "magnetic_order": "none"}, "run_times": {"this_property": ["r²SCAN single point with band energies, 5 runs (12 atoms, 36 k-points): from 14 s (bands at 68 k-points) to 20 s (bands at 320 k-points) on 16 vCPUs, summing to 83 s.", "BoltzTraP2, band interpolation and Boltzmann transport (12 atoms, 7 bands, 590 irreducible k-points): 9 s on 4 vCPUs (AMD EPYC).", "Together these used 23 vCPU-minutes."]}}